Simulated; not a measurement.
{"material": "amorphous W₆₄Fe₁₈P₁₁N₇", "nominal_atomic_percent": {"Fe": 18.0, "N": 7.0, "P": 11.0, "W": 64.0}, "how_its_cells_were_made": "The learned potential PET-OMat-S 1.0 cooled 6 melts of about 100 atoms (starting temperature 4200 to 4500 K) at 91 to 98 K/ps, with its pressure corrected to DFT's, to 45% of their starting temperature, and then to 300 K in a few ps. VASP, in r²SCAN at one k-point, with collinear spin from a ferromagnetic start, then relaxed each glass's atoms and volume at 0 K. Springs keep nitrogen atoms from pairing while a cell is hot, so a real melt might lose that nitrogen as gas. So fast a quench leaves more disorder than a real glass has, and the composition may really crystallise or unmix.", "cell": "Number 6 of 6. One cell's values scatter about the glass's.", "atoms_in_the_cell": {"Fe": 18, "N": 7, "P": 11, "W": 64}, "structure": {"method": "A learned potential's quench, relaxed in r²SCAN by VASP.", "cubic_cell_side_angstrom": 11.269, "positions_angstrom": {"Fe": [[10.01, 2.36, 1.75], [3.23, 4.15, 2.35], [4.68, 1.68, 7.45], [2.48, 8.69, 9.09], [2.35, 9.6, 6.61], [5.79, 4.1, 2.29], [5.96, 1.37, 5.49], [3.98, 3.78, 4.66], [10.78, 5.2, 8.49], [6.81, 6.88, 10.15], [5.66, 5.36, 5.22], [6.48, 8.0, 3.76], [4.04, 8.16, 7.2], [6.82, 0.58, 7.68], [7.52, 1.91, 2.83], [8.82, 6.1, 9.35], [1.09, 9.49, 0.21], [7.67, 6.9, 5.49]], "N": [[9.67, 11.01, 9.47], [4.64, 6.76, 1.04], [1.34, 3.55, 2.77], [2.07, 10.36, 9.96], [3.0, 4.15, 0.12], [10.92, 9.17, 4.63], [1.29, 5.95, 5.93]], "P": [[9.44, 2.76, 3.95], [1.93, 6.32, 3.0], [8.43, 0.64, 1.06], [4.87, 8.22, 9.56], [5.89, 5.39, 8.71], [7.72, 2.48, 7.01], [7.83, 5.04, 11.13], [8.47, 10.04, 6.93], [6.97, 5.7, 3.55], [0.81, 0.22, 6.84], [5.48, 7.46, 5.79]], "W": [[1.29, 3.11, 0.77], [2.05, 0.85, 11.01], [1.23, 7.29, 7.47], [9.55, 5.12, 4.87], [3.74, 0.25, 5.37], [10.75, 9.02, 2.47], [6.66, 6.68, 1.37], [2.21, 1.94, 3.56], [2.26, 8.68, 2.37], [11.22, 1.41, 4.98], [3.28, 3.12, 9.42], [7.83, 0.45, 9.94], [6.36, 10.76, 3.64], [6.3, 9.79, 5.98], [5.02, 8.84, 1.86], [3.63, 6.19, 8.75], [7.18, 3.48, 4.79], [9.1, 7.38, 0.35], [8.45, 4.44, 2.14], [7.22, 2.71, 0.22], [6.01, 0.21, 1.15], [0.76, 0.25, 1.98], [5.03, 0.83, 10.04], [6.16, 3.02, 9.14], [4.37, 6.31, 3.1], [1.73, 4.59, 7.43], [3.83, 9.96, 11.02], [10.86, 9.2, 6.7], [3.08, 7.39, 0.04], [9.55, 0.13, 3.1], [9.74, 0.97, 7.65], [8.94, 3.21, 9.08], [4.94, 1.91, 3.2], [11.14, 7.48, 9.7], [8.84, 9.23, 4.62], [0.27, 10.45, 9.04], [4.2, 2.44, 0.68], [0.11, 7.15, 4.63], [10.54, 3.43, 6.66], [6.9, 7.77, 7.88], [1.12, 4.31, 4.73], [9.03, 7.01, 3.1], [0.42, 6.95, 1.11], [4.53, 4.13, 7.07], [9.59, 6.98, 7.09], [3.55, 11.06, 2.46], [10.29, 4.37, 11.1], [1.31, 10.38, 4.32], [7.76, 4.89, 7.18], [9.81, 9.96, 0.18], [1.58, 5.29, 10.16], [4.05, 9.03, 4.46], [3.23, 6.37, 5.56], [6.71, 9.36, 10.77], [2.28, 2.29, 6.44], [11.05, 4.85, 2.45], [4.97, 4.9, 11.12], [10.37, 1.44, 10.78], [4.89, 10.25, 8.19], [8.99, 8.94, 9.04], [0.58, 2.74, 9.07], [2.7, 0.4, 8.36], [7.83, 9.28, 1.96], [8.38, 0.76, 5.32]]}}, "density": {"method": "The volume that VASP's r²SCAN gave after the learned potential's quench.", "known_error": "Against 31 measured amorphous metals it was 3% high on average, and its root-mean-square error in a change was 9%.", "g_per_cm3": 15.3}}